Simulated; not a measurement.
{"step": "CH4* → CH3* + H*", "face": "C49-TiSi₂(021)", "about": "Part of a network of reactions for the thermal atomic layer deposition of TiSi2 on itself. The slab was cut from the crystal at rev-vdW-DF2's lattice (a = 3.537, b = 13.585, c = 3.572 Å), and is 8.6 Å thick, with its lowest 56% of atoms held and Si outermost. In rev-vdW-DF2 it had the lowest surface energy, by only 0.1%, of 34 endings of 9 low-index faces that aren't polar, each in its smallest cell, at chemical potentials midway between those of the film's equilibria with its two neighbouring solids. In rev-vdW-DF2's tests of this slab with Cl, CO and an adatom, a finer k-mesh than the energies' moved an energy of adsorption by up to 0.010 eV (0.7%), a wider cell (where the site was the same) by 0.01 eV (0.8%), and more held layers by 0.04 eV (3.3%), where the percentages are of those energies' mean size. By rev-vdW-DF2's static energies this ending would take up more Si even at the film's Si-poor limit, so a lone fragment here binds to a face that would probably be partly covered. The solid TiSi2 of a cycle's reactions is the usual form, against which this one's static energy is -0.015 eV an atom in rev-vdW-DF2. The film is taken to be this form of the crystal, though it may grow in another, or be amorphous.", "method": "Plane-wave PAW DFT in our DFT code. rev-vdW-DF2 made the structures and vibrations, from starts that learned potentials proposed, and r²SCAN+rVV10, optB88-vdW and RPBE are single points on those structures. optB88-vdW is close kin to rev-vdW-DF2, so their agreement shows little, and RPBE has no dispersion, so it binds large fragments too weakly. A star marks what is adsorbed. Each fragment is alone in its cell on a clean face, where a film that grows is crowded and rough. Energies are electronic, with no zero-point energy unless they say so. The slab is Ti30Si60, with its lowest 50 atoms held, in a cell of 1.36 nm² by 25 Å, with a dipole correction. Its k-mesh is 2×2 shifted for structures and 3×3 for energies, which are extrapolated from a Gaussian smearing of 0.2 eV. Each energy had a search for lower electronic states. rev-vdW-DF2's also tested for a magnet, and the other methods have spin only where it found one. Wavenumbers are with the slab held still, so by the reduced mass the stretch of a bond to one of its atoms is too low, by up to about half where that atom is much the lighter. Reactants and products are each at their lowest found, and apart, from runs that aren't among those timed here. Free molecules and solids were relaxed in rev-vdW-DF2 too, in cells and meshes of their own, and each method has one cutoff for them and the slab. Atoms count as bonded within 1.22 times the sum of their covalent radii plus 0.1 Å, and hollows of different stacking aren't told apart.", "search": "The learned potential PET-MAD began 18 scans and 40 guesses with the bonds half made, and refined the lowest, which it also tried at 24 other places. Another learned potential climbed from 32 copies of the lowest tops. DFT tried 3 of the lowest paths, and a lower one may exist. Moves between sites and conformers are taken to be faster than the step. One calculator jumped between all these structures, which is the likely cause of any warning on its trajectory's energy.", "known_errors": ["Against 15 barriers of small molecules on Ru, Rh, Ir and NiAl, derived from measurements (three are those of functionals that match molecular beams, one of them RPBE), the mean absolute error was 0.41 eV (46% of the mean size) in rev-vdW-DF2, 0.50 (55%) in r²SCAN+rVV10, 0.35 (39%) in optB88-vdW and 0.16 (18%) in RPBE. On average rev-vdW-DF2 put the 7 from the gas 0.56 eV (77%) too low, the 5 splittings on the surface 0.29 eV (31%) too low and the 3 recombinations 0.28 eV (22%) too high. In rev-vdW-DF2, 29 differences between them of over 0.2 eV (0.87 on average) were 58% off, and 86% had the right sign. So rev-vdW-DF2 missed our pass mark (0.2 eV and 25%, with differences under 50% off and 85% right in sign). RPBE met it. Trends between faces are barely tested. No measured case had a halogen, a precursor or a large ligand, or was on Mo or a silicide.", "A random 162 steps were searched again on PET-MAD alone, about three times as hard and from another seed. In rev-vdW-DF2 its top was over 0.1 eV lower (about 14% of a typical barrier) in 24, and that much higher in 11. Only 10 of the lower ones were converged saddles that lead to the products, and those were at most 0.5 eV lower.", "As a test of the program alone, VASP made r²SCAN+rVV10 single points on the same structures for 1099 steps of smaller fragments without spin. Its barriers differed from our DFT code's by a mean 0.004 eV (0.6% of their mean size), and by at most 0.03."], "outcome": "The top is a saddle that was converged on DFT's forces, with a negative curvature along its mode. DFT relaxations from its two sides gave the structures before and after it. Those could stop at 0.05 eV/Å, so either may be a shelf and no true minimum.", "top_above_the_reactants_eV": {"rev-vdW-DF2": 1.43, "r²SCAN+rVV10": 1.48, "optB88-vdW": 1.49, "RPBE": 1.76, "range": "0.33 eV, 21% of their mean size (0.06 eV without RPBE)"}, "top_above_the_free_molecule_eV": {"rev-vdW-DF2": 1.31, "r²SCAN+rVV10": 1.36, "optB88-vdW": 1.33, "RPBE": 1.81, "range": "0.50 eV, 34% of their mean size (0.05 eV without RPBE)", "signs": "agree"}, "reaction_energy_eV": {"rev-vdW-DF2": -0.53, "r²SCAN+rVV10": -0.73, "optB88-vdW": -0.46, "RPBE": -0.12, "range": "0.61 eV, 133% of their mean size (0.27 eV without RPBE)", "signs": "agree"}, "rates": {"about": "By transition-state theory, at kT/h over the highest in free energy of the top and the two sides, with no tunnelling, diffusion or count of equivalent paths. Where two fragments meet, a constant is per site, and is to be multiplied by both coverages. The adsorbate's atoms vibrate harmonically on a rigid slab, with imaginary modes and those under 50 cm⁻¹ raised to that, which understates the entropy of what is loosely bound.", "°C": [200, 300, 400], "forward": {"rev-vdW-DF2_zero_point_change_to_the_top_eV": -0.11, "rev-vdW-DF2_prefactor_over_the_top_at_300_°C_per_s": "6.6e+09", "log10_rate_constant_per_s": {"rev-vdW-DF2": [-4.2, -1.8, -0.1], "r²SCAN+rVV10": [-4.7, -2.3, -0.5], "optB88-vdW": [-4.8, -2.3, -0.6], "RPBE": [-7.7, -4.7, -2.6], "range": [3.5, 2.9, 2.5], "range_without_RPBE": [0.6, 0.5, 0.5]}}, "backward": {"rev-vdW-DF2_zero_point_change_to_the_top_eV": -0.03, "rev-vdW-DF2_prefactor_over_the_top_at_300_°C_per_s": "6.9e+12", "log10_rate_constant_per_s": {"rev-vdW-DF2": [-7.8, -4.2, -1.6], "r²SCAN+rVV10": [-10.4, -6.3, -3.5], "optB88-vdW": [-7.7, -4.1, -1.5], "RPBE": [-6.9, -3.5, -1.0], "range": [3.5, 2.8, 2.5], "range_without_RPBE": [2.7, 2.2, 2.0]}}, "from_the_gas": {"about": "Of an ideal gas that is trapped at every collision, and then either leaves or takes this step, on 15 sites a nm².", "collisions_per_site_and_s_at_10_Pa": [20000.0, 18000.0, 17000.0], "log10_chance_per_collision": {"rev-vdW-DF2": [-15.7, -13.4, -11.7], "r²SCAN+rVV10": [-16.3, -13.8, -12.1], "optB88-vdW": [-16.0, -13.6, -11.9], "RPBE": [-21.1, -17.8, -15.5], "range": [5.4, 4.4, 3.8], "range_without_RPBE": [0.6, 0.4, 0.4]}}}, "in_rev-vdW-DF2": {"apart": {"CH4*": "no bond to the slab", "CH3*": "C to 1 Si; H to 1 Ti", "H*": "H to 1 Si"}, "along_the_path": {"before": {"eV_against_the_top_on_the_structures_mesh": -1.39, "parting_C1–H2_Å": 1.1, "bonded": "no bond to the slab"}, "top": {"eV_against_the_top_on_the_structures_mesh": 0.0, "parting_C1–H2_Å": 1.7, "bonded": "C to 1 Ti; H to 1 Si and 1 Ti"}, "after": {"eV_against_the_top_on_the_structures_mesh": -0.04, "parting_C1–H2_Å": 2.06, "bonded": "C to 1 Ti; H to 1 Si and 1 Ti"}}, "at_the_top": {"bonds_to_the_slab_Å": {"C1–Ti(s)": [2.44], "H2–Si(s)": [1.64], "H2–Ti(s)": [1.91]}, "own_bonds_Å": {"C1–H3": 1.1, "C1–H4": 1.1, "C1–H5": 1.1}, "bader_charge_e": -0.77, "bader_charges_e": {"C1": -0.33, "H2": -0.44, "H3": 0.0, "H4": 0.0, "H5": -0.01}, "work_function_eV": {"clean": 4.95, "with_it": 4.88}, "d_band_centre_of_the_bonded_atoms_when_clean_eV": 1.01, "largest_move_of_a_slab_atom_Å": 0.27, "wavenumbers_cm-1": "300i 108 292 297 421 501 812 972 1103 1339 1400 1408 2914 3004 3018", "structure_Å": "C1 0.00 0.00 1.66; H2 -0.83 -0.96 0.54; H3 0.36 -0.96 2.07; H4 -1.00 0.22 2.07; H5 0.69 0.80 1.98; Ti(s) 0.07 0.09 -0.77; Si(s) -1.70 -1.95 -0.44"}}, "notes": ["No barrier was sought between the gas and its adsorbed state."], "run_times": ["a search for a fragment's poses with the learned potential PET-MAD (95 atoms): 272 s on 16 vCPUs (Intel Xeon).", "a search for a step's saddles with the learned potential PET-MAD (95 atoms): 2,231 s on 16 vCPUs (AMD EPYC).", "rev-vdW-DF2 search for a saddle and its ends in our DFT code, with the learned potential PET-MAD choosing the steps (95 atoms): 1,806 s on 16 vCPUs (Intel Xeon).", "rev-vdW-DF2 relaxation of a slab in our DFT code (90 atoms): 52 s on 16 vCPUs (Intel Xeon).", "rev-vdW-DF2 single point on a slab in our DFT code, with a search for lower electronic states, 3 runs (90 to 95 atoms): 31 to 856 s each on 16 vCPUs (AMD EPYC, Intel Xeon).", "r²SCAN+rVV10 single point on a slab in our DFT code, with a search for lower electronic states, 2 runs (90 to 95 atoms): 119 to 178 s each on 16 vCPUs (AMD EPYC).", "optB88-vdW single point on a slab in our DFT code, with a search for lower electronic states, 2 runs (90 to 95 atoms): 33 to 124 s each on 16 vCPUs (AMD EPYC, Intel Xeon).", "RPBE single point on a slab in our DFT code, with a search for lower electronic states, 2 runs (90 to 95 atoms): 44 to 50 s each on 16 vCPUs (AMD EPYC).", "searches for saddles and their ends with a learned potential, and not DFT (95 atoms): 18 s on one shared H100.", "rev-vdW-DF2 force constants of an adsorbate by finite differences in our DFT code (95 atoms): 1,196 s on 16 vCPUs (Intel Xeon)."]}